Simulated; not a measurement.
{"formula": "Cd2Ga3CrO8", "space_group": "R-3m", "property": "band gap", "method": {"name": "HSE06, without phonons or spin–orbit coupling", "program": "dft", "known_error": "In our tests on 44 magnetic insulators of 3d metals, HSE06 missed the measured gap, mostly an edge of absorption, by 0.7 eV on average, and was usually too wide."}, "notes": ["Whether the gap is direct is judged in the zone of the magnetic cell, which is twice as large as the crystal's primitive cell and folds its bands.", "Excitations within a partly filled d shell can absorb light far below this gap.", "The remaining notes are on the crystal's structure and ground state.", "r²SCAN+U can choose the wrong magnetic order, or give one to a crystal that really has none."], "structure": {"cell": {"a": 6.079, "c": 14.996}, "sites": [["Cd", "6c", 0, 0, 0.3744], ["Ga", "9d", 0.5, 0, 0.5], ["Cr", "3a", 0, 0, 0], ["O", "6c", 0, 0, 0.232], ["O", "18h", 0.1425, 0.8575, 0.0899]], "relaxed_in": "r²SCAN+U (U = 1 eV on Cr)", "starting_structure": "a calculated one, made by putting other elements into a structure from the Materials Project or the Crystallography Open Database and relaxing it with the learned potential PET-OMat"}, "values": {"band_gap_eV": 3.27, "gap_type": "indirect", "least_direct_gap_eV": 3.41, "sizes_of_the_largest_moments_within_atomic_spheres_μB": {"Cr": 2.51}}, "ground_state": {"method": "r²SCAN+U", "program": "dft", "energy_above_hull_meV_per_atom": 0, "band_gap_eV": 2.04, "magnetic_order": "antiferromagnetic"}, "run_times": {"this_property": ["HSE06 single point with band energies (28 atoms, 25 k-points, bands at 4 k-points, spin-polarised): 60 s on 16 vCPUs (Intel Xeon)."]}}